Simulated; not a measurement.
{"formula": "Sr2ZnGa3Ge4", "space_group": "P-4m2", "property": "electric field gradients and quadrupole couplings", "method": {"name": "r²SCAN", "program": "dft", "known_error": "In our tests on 74 crystals, 83 quadrupole couplings of various elements lay typically 10% from the measured ones, and within 25% four times in five, though small ones can be far off."}, "notes": ["The gradients are for atoms at rest. Vzz is the tensor's principal value of largest size. A coupling is the size of eQVzz/h, for the isotope's tabulated quadrupole moment Q (Stone, IAEA, INDC(NDS)-0833, 2021). A site's number counts its element's sites in the structure's order."], "caution": "Some of these results are doubtful; see the notes after them.", "structure": {"cell": {"a": 4.653, "c": 9.897}, "sites": [["Sr", "2g", 0, 0.5, 0.2496], ["Zn", "1a", 0, 0, 0], ["Ga", "1b", 0.5, 0.5, 0], ["Ga", "2g", 0, 0.5, 0.6208], ["Ge", "1c", 0.5, 0.5, 0.5], ["Ge", "1d", 0, 0, 0.5], ["Ge", "2g", 0, 0.5, 0.8745]], "relaxed_in": "r²SCAN", "starting_structure": "a calculated one from the Alexandria database"}, "values": {"sites": {"Sr": {"Vzz_1e21_V_per_m2": 0.05, "asymmetry": 0.19, "isotope": "87Sr", "quadrupole_coupling_size_MHz": 0.365, "highest_NQR_line_MHz": 0.061}, "Zn": {"Vzz_1e21_V_per_m2": -0.67, "asymmetry": 0.0, "isotope": "67Zn", "quadrupole_coupling_size_MHz": 1.98, "highest_NQR_line_MHz": 0.593}, "Ga1": {"Vzz_1e21_V_per_m2": -5.26, "asymmetry": 0.0, "Vzz_axis": "along c", "isotope": "69Ga", "quadrupole_coupling_size_MHz": 21.8, "highest_NQR_line_MHz": 10.9}, "Ga2": {"Vzz_1e21_V_per_m2": -2.68, "asymmetry": 0.0, "Vzz_axis": "along c (towards a neighbouring Ge)", "isotope": "69Ga", "quadrupole_coupling_size_MHz": 11.1, "highest_NQR_line_MHz": 5.53}, "Ge1": {"Vzz_1e21_V_per_m2": -10.8, "asymmetry": 0.0, "isotope": "73Ge", "quadrupole_coupling_size_MHz": 51.2, "highest_NQR_line_MHz": 8.54}, "Ge2": {"Vzz_1e21_V_per_m2": -11.2, "asymmetry": 0.0, "isotope": "73Ge", "quadrupole_coupling_size_MHz": 52.9, "highest_NQR_line_MHz": 8.82}, "Ge3": {"Vzz_1e21_V_per_m2": 3.85, "asymmetry": 0.87, "isotope": "73Ge", "quadrupole_coupling_size_MHz": 18.2, "highest_NQR_line_MHz": 2.84}}}, "ground_state": {"method": "r²SCAN", "program": "dft", "energy_above_hull_meV_per_atom": 61, "magnetic_order": "none"}, "notes_on_the_results": {"notes": ["By Löwdin's projections, Ga1's p orbital along the axis of Vzz holds 0.76 electrons, and the two across it 0.65 each on average; Ga2's p orbital along the axis of Vzz holds 0.72 electrons, and the two across it 0.69 each on average. These counts move charge from anions to cations, so they compare only between sites with like neighbours, and to about 0.03 electron. In our tests an imbalance of under 0.2 electron followed the gradient poorly.", "At Sr, Zn, Ge1, Ge2 and Ge3, a coarser mesh of k-points may change the gradient by up to a quarter, or by 0.04 × 10²¹ V/m² where it is small.", "Where the asymmetry is near 1, Vzz's sign and axis say little."]}, "run_times": {"this_property": ["r²SCAN single point with electric field gradients, 2 runs (10 atoms): 17 s (968 k-points) and 26 s (1,960 k-points) on 16 vCPUs (AMD EPYC).", "r²SCAN single point (10 atoms, 432 k-points): 46 s on 4 vCPUs (AMD EPYC).", "Together these used 15 vCPU-minutes."]}}